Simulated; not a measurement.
{"formula": "Ba2B10O17", "space_group": "P-1", "property": "an insulator's quasiparticle gap, as photoemission measures it", "method": {"name": "a repeat of G₀W₀, starting from the crystal as relaxed in r²SCAN", "program": "VASP 6.6.1", "settings": {"start": "r²SCAN"}, "as_run": ["G₀W₀ was repeated only on a coarser k-mesh and with the smaller bases, with no estimate of the repeat's own error. The corrections for finer meshes and for the largest basis are our DFT code's in both results, and are unchecked."], "by_quantity": ["band gap, least direct gap: G₀W₀ from r²SCAN"], "the_first_calculation_in_general": "One step of many-body perturbation theory corrects a starting functional's band edges for screened exchange and correlation. Excitons, phonons and spin–orbit coupling, which usually lower absorption edges, are left out. Started from r²SCAN it averaged 0.1 eV above 24 simple solids' measured gaps, and started from HSE06 0.3, scattering by 0.2. From r²SCAN, shallow filled d levels left gaps too narrow, by 1.4 eV in CuCl and 0.5 in ZnO, probably partly because our basis is incomplete. Our DFT code calculates the quasiparticle levels. Our own scripts extrapolate them in plane waves and k-points, interpolate the corrections onto the crystal's denser bands, and for heavy atoms may estimate spin–orbit coupling from its effect in r²SCAN."}, "notes": ["VASP repeated G₀W₀ from r²SCAN on the ground state's structure, with its own PAW files, on 2 k-points. VASP also repeated the runs that extrapolate the basis, up to a cutoff of 165 eV in the screening, on a coarse mesh. The corrections for finer meshes and higher cutoffs are our DFT code's."], "caution": "Some of these results are doubtful; see the notes after them.", "structure": {"cell": {"a": 6.732, "b": 9.926, "c": 10.116, "alpha": 76.09, "beta": 82.74, "gamma": 72.88}, "sites": [["Ba", "2i", 0.2279, 0.4775, 0.2097], ["Ba", "2i", 0.2477, 0.0219, 0.278], ["B", "2i", 0.0142, 0.7686, 0.4742], ["B", "2i", 0.1356, 0.2497, 0.9798], ["B", "2i", 0.2164, 0.7069, 0.8839], ["B", "2i", 0.2365, 0.5045, 0.5308], ["B", "2i", 0.247, 0.1071, 0.6979], ["B", "2i", 0.2698, 0.9905, 0.9532], ["B", "2i", 0.2727, 0.7991, 0.6299], ["B", "2i", 0.3008, 0.3894, 0.7828], ["B", "2i", 0.3577, 0.2436, 0.4765], ["B", "2i", 0.5038, 0.729, 0.0108], ["O", "2i", 0.0509, 0.1337, 0.6602], ["O", "2i", 0.0706, 0.6654, 0.9774], ["O", "2i", 0.1343, 0.0976, 0.0087], ["O", "2i", 0.121, 0.6242, 0.4482], ["O", "2i", 0.1603, 0.3117, 0.8327], ["O", "2i", 0.1564, 0.7767, 0.7538], ["O", "2i", 0.1668, 0.2311, 0.4301], ["O", "2i", 0.1674, 0.8293, 0.5153], ["O", "2i", 0.2491, 0.498, 0.6675], ["O", "2i", 0.2949, 0.2629, 0.0552], ["O", "2i", 0.3216, 0.0087, 0.8155], ["O", "2i", 0.3642, 0.8659, 0.0396], ["O", "2i", 0.3462, 0.3953, 0.4693], ["O", "2i", 0.3976, 0.1577, 0.6145], ["O", "2i", 0.4157, 0.6702, 0.9194], ["O", "2i", 0.4742, 0.8022, 0.6258], ["O", "2i", 0.469, 0.374, 0.8519]], "relaxed_in": "r²SCAN", "starting_structure": "a measured one from the Crystallography Open Database"}, "values": {"band_gap_by_G₀W₀_from_r²SCAN_in_eV": 8.99, "least_direct_gap_by_G₀W₀_from_r²SCAN_in_eV": 9.08, "excess_of_the_least_direct_gap_over_the_band_gap_by_G₀W₀_from_r²SCAN_in_eV": 0.09}, "notes_on_the_results": {"notes": ["Band gap by G₀W₀: 8.99 eV with VASP's runs in place of those of our DFT code, against 9.02 from our DFT code alone. The least direct gap is 9.08 eV, against 9.11.", "G₀W₀ was repeated only on a coarser k-mesh and with the smaller bases, with no estimate of the repeat's own error. The corrections for finer meshes and for the largest basis are our DFT code's in both results, and are unchecked."]}, "run_times": {"this_calculation": ["VASP, G₀W₀@r²SCAN quasiparticle energies with their ground state, 3 runs (58 atoms, 2 k-points): from 38 min (1,680 bands, 105 eV screening cutoff) to 67 min (3,180 bands, 165 eV screening cutoff) on 60 vCPUs, summing to 2.6 h."]}}